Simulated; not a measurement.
{"material": "amorphous SiO₂/largely crystalline HfO₂ with an oxide layer of 75% La and 25% P", "family": "dipole layers between amorphous silica and largely crystalline hafnia", "design": {"dopant": "La", "codopant": "P", "share": 25}, "added_cations_1e14_per_cm2": {"La": 5.44, "P": 1.81}, "method": "Learned potentials made this structure. NEP89 quenched the two films, and PET-MAD relaxed them, and then, with every mass set to 25 u, melted the middle of the stack at 5000 K, held it at 3200 K for 4.5 ps, cooled it to 1400 K in 9 ps and then to 100 K, and relaxed it. r²SCAN at 500 eV (PAW, Γ point, dipole correction) then relaxed it for up to 12 steps, towards 0.12 eV/Å. Atoms tagged 0 stayed where the potentials put them, and those tagged 2 moved as one body. The undoped stacks' and crystalline oxides' values were calculated beforehand in the DFT code, with the same PAW files. A threshold shift is the vacuum step of a blank, which is the same stack with a layer of HfO₂, less this stack's. In trials with P alone, no chain of bonds joined the silica to the hafnia in 3 of 16 cells. The shift of such a cell is that of two separate faces with the oxide between them, and not of a bonded gate stack.", "check_against_measurements": "This method missed its check: for six elements, differences between mean shifts were 0.32 V off, where 0.25 was allowed and predicting no change gives 0.44. That supports a large change's direction, and not its size. The other quantities are unchecked. No measured shift was compared for P.", "limits": "There is no silicon channel, gate metal or fixed charge, and the layer was put at the interface by hand. The potentials have no explicit long-range electrostatics. PET-MAD's energies favour large dipoles more than r²SCAN's do, so it probably exaggerates differences between layers. The slab's free faces can set its gap. The melt's height is fixed by an assumed volume for each oxide, which the added thickness mostly repeats.", "note": "This is one small glass. Its step scatters from glass to glass by 0.6 to 1.2 V, depending on the layer, so only the mean of many is a prediction. A state's shares are as the DFT code divides it among the atoms, and another division would give other shares.", "zero_of_the_shifts": "The blank only adds HfO₂ to HfO₂, which should shift nothing, yet its vacuum step lies 0.26 ± 0.05 V from that of the stack with no layer, for an unknown cause. So the zero of these shifts is unsure by about that much, and those from the blank were mostly more negative than the measured ones.", "threshold_shift_of_all_cells_V": {"mean": -0.515, "standard_error": 0.074, "cells": 128, "mean_from_the_stack_with_no_layer": -0.25}, "r2SCAN": {"vacuum_step_hafnia_less_silica_eV": -1.982, "slab_gap_eV": 3.957, "highest_filled_state_shares": {"Si": 0.03, "O": 0.94, "Hf": 0.0, "La": 0.02, "P": 0.0}, "lowest_empty_state_shares": {"Si": 0.0, "O": 0.4, "Hf": 0.6, "La": 0.0, "P": 0.0}, "threshold_shift_V": 1.361, "largest_force_left_eV_per_angstrom": 0.126, "dopants": {"La": {"effective_coordination_number": 5.12, "oxygen_bond_angstrom": 2.414, "share_of_its_oxygens_on_Si": 0.52, "share_of_its_oxygens_on_Hf": 0.44}, "P": {"effective_coordination_number": 3.97, "oxygen_bond_angstrom": 1.54, "share_of_its_oxygens_on_Si": 0.0, "share_of_its_oxygens_on_Hf": 0.75}}, "Si_O_Si_bridges": 41, "oxygens_on_one_Si": 14, "O_O_bonds": 0}, "structure_from_the_learned_potentials": {"cell_angstrom": [10.5, 10.5, 30.0], "elements": "Si O O Si Si O O O O Si O O O Si O Si O Si O O O O Si O Si Si Si Si O O Si O O O Si Si Si Si O O O O Si O O O Si O O O O O O O O Si O O O O O O O O O Si O Si O Si O Si O O O Hf O O Hf O Hf Hf Hf O O Hf Hf O Hf O O O Hf O Hf O O O O O Hf Hf O O Hf O Hf O O O O O O Hf Hf O O Hf O O O O O Hf O Hf O O O Hf O Hf O O O Hf Hf O O Hf O O O O La O La La O O O La La O O P O O P La O O O O O O", "tags": "0111101011101010110111000111001100110100100001010011111111011110001000012122112121212112222112111121222122111121111221221211222222122112121121211111111111111111111111", "positions_angstrom": [[6.169, 8.598, 8.573], [8.222, 2.532, 11.739], [9.994, 3.086, 9.988], [8.623, 0.963, 11.504], [9.685, 6.613, 11.823], [3.147, 6.063, 6.814], [0.678, 6.889, 11.252], [7.966, 6.501, 6.071], [5.615, 8.106, 10.053], [6.89, 9.872, 13.43], [7.518, 2.617, 16.764], [3.481, 0.656, 8.234], [3.973, 2.974, 12.069], [1.668, 5.991, 7.504], [5.781, 0.116, 14.269], [1.436, 3.488, 6.205], [2.616, 0.866, 11.218], [7.419, 4.214, 16.655], [7.749, 8.847, 8.765], [10.021, 0.668, 12.297], [5.034, 1.295, 10.232], [6.421, 8.41, 12.768], [9.06, 3.06, 6.551], [9.16, 4.525, 7.195], [2.323, 1.757, 8.422], [9.507, 3.513, 11.495], [3.847, 6.594, 13.691], [1.232, 7.749, 9.985], [2.502, 4.258, 5.192], [5.231, 5.897, 5.414], [8.982, 8.006, 9.373], [9.202, 5.072, 11.516], [0.892, 1.212, 8.943], [1.892, 6.64, 8.984], [5.197, 8.237, 11.619], [0.077, 1.636, 13.495], [6.396, 6.218, 6.558], [2.71, 9.797, 11.59], [6.425, 4.864, 7.495], [9.197, 1.808, 7.584], [3.386, 7.855, 14.638], [5.918, 7.503, 7.414], [6.14, 3.351, 6.918], [2.119, 2.193, 6.869], [5.834, 2.175, 7.988], [2.948, 2.783, 9.538], [3.899, 4.96, 5.841], [2.7, 5.481, 13.665], [10.445, 3.09, 5.61], [4.702, 3.563, 6.169], [0.16, 9.214, 15.443], [9.628, 1.165, 14.78], [2.381, 8.804, 10.345], [10.481, 3.14, 12.789], [4.41, 6.935, 12.178], [3.687, 2.038, 10.824], [1.571, 1.59, 14.071], [8.906, 0.711, 9.929], [7.493, 2.953, 6.036], [9.467, 6.882, 13.37], [8.659, 7.517, 10.893], [10.483, 8.643, 9.399], [8.91, 10.367, 17.042], [9.209, 6.753, 8.402], [0.376, 6.528, 6.584], [5.028, 0.92, 8.652], [7.45, 0.071, 12.095], [9.854, 1.72, 9.067], [5.696, 10.062, 8.152], [9.309, 6.097, 6.954], [1.32, 4.409, 7.565], [9.393, 10.187, 15.473], [7.392, 10.144, 22.99], [9.134, 8.81, 21.102], [2.139, 2.408, 24.756], [5.643, 3.78, 23.281], [2.211, 8.441, 17.23], [0.21, 8.639, 18.968], [3.894, 6.364, 24.383], [2.036, 8.673, 20.966], [2.142, 3.778, 23.283], [5.278, 10.266, 19.618], [9.142, 9.03, 23.283], [9.064, 1.042, 20.785], [5.645, 5.218, 24.807], [7.345, 2.156, 20.679], [0.362, 7.358, 20.6], [7.391, 7.618, 22.799], [0.394, 6.365, 24.383], [0.39, 7.617, 22.799], [9.142, 7.66, 24.756], [3.958, 8.711, 19.175], [2.081, 9.672, 18.921], [5.644, 10.468, 24.806], [2.172, 4.774, 18.799], [5.608, 1.089, 21.049], [0.332, 6.041, 18.933], [9.23, 3.504, 21.134], [2.14, 7.658, 24.758], [2.743, 3.02, 17.366], [2.142, 9.029, 23.285], [7.394, 6.365, 24.382], [3.887, 7.617, 22.8], [7.961, 8.556, 18.951], [0.393, 1.116, 24.381], [0.392, 10.143, 22.993], [0.322, 2.203, 20.688], [5.651, 6.263, 20.902], [3.336, 0.547, 20.015], [8.962, 6.235, 20.623], [0.389, 2.367, 22.797], [5.094, 6.049, 14.618], [0.445, 3.498, 19.13], [9.286, 4.674, 19.316], [7.357, 7.471, 20.737], [9.142, 10.468, 24.807], [3.886, 2.367, 22.797], [5.616, 4.816, 19.365], [0.394, 4.894, 22.994], [2.143, 10.467, 24.807], [2.096, 3.131, 21.181], [5.64, 2.41, 24.752], [2.105, 6.108, 20.646], [3.784, 7.278, 20.638], [2.145, 5.217, 24.808], [3.893, 1.116, 24.381], [9.14, 2.41, 24.752], [3.893, 4.893, 22.993], [5.64, 7.659, 24.755], [9.143, 3.781, 23.281], [5.965, 4.711, 17.311], [7.393, 1.116, 24.38], [3.892, 10.143, 22.993], [0.597, 0.606, 19.428], [4.744, 1.359, 18.044], [5.642, 9.031, 23.282], [3.931, 2.319, 20.773], [7.388, 2.369, 22.796], [5.658, 3.55, 21.169], [9.212, 10.195, 19.272], [9.144, 5.218, 24.807], [3.946, 6.086, 18.938], [7.394, 4.896, 22.991], [4.313, 9.551, 11.858], [2.438, 9.939, 14.939], [7.567, 4.658, 15.124], [6.547, 0.778, 16.395], [0.329, 7.181, 16.809], [4.011, 1.614, 15.727], [8.088, 9.549, 14.581], [8.083, 7.459, 16.655], [7.445, 6.656, 14.348], [4.099, 6.923, 16.757], [6.66, 6.722, 18.698], [1.852, 9.463, 12.87], [3.468, 1.708, 17.169], [8.72, 4.911, 17.438], [7.404, 3.723, 19.388], [7.187, 7.868, 17.792], [3.152, 3.366, 14.056], [3.918, 3.72, 19.378], [2.128, 5.629, 17.026], [6.036, 8.786, 17.35], [5.783, 8.875, 21.047], [2.496, 0.516, 17.354], [7.188, 0.563, 19.153]]}, "structure_after_r2SCAN": {"cell_angstrom": [10.5, 10.5, 30.0], "elements": "Si O O Si Si O O O O Si O O O Si O Si O Si O O O O Si O Si Si Si Si O O Si O O O Si Si Si Si O O O O Si O O O Si O O O O O O O O Si O O O O O O O O O Si O Si O Si O Si O O O Hf O O Hf O Hf Hf Hf O O Hf Hf O Hf O O O Hf O Hf O O O O O Hf Hf O O Hf O Hf O O O O O O Hf Hf O O Hf O O O O O Hf O Hf O O O Hf O Hf O O O Hf Hf O O Hf O O O O La O La La O O O La La O O P O O P La O O O O O O", "tags": "0111101011101010110111000111001100110100100001010011111111011110001000012122112121212112222112111121222122111121111221221211222222122112121121211111111111111111111111", "positions_angstrom": [[6.169, 8.598, 8.573], [8.143, 2.558, 11.686], [9.98, 3.094, 9.984], [8.514, 0.976, 11.442], [9.703, 6.618, 11.868], [3.147, 6.063, 6.814], [0.67, 6.915, 11.257], [7.966, 6.501, 6.071], [5.567, 8.094, 9.997], [6.821, 9.772, 13.259], [7.551, 2.343, 16.349], [3.481, 0.656, 8.234], [3.987, 2.952, 12.09], [1.668, 5.991, 7.504], [5.625, -0.12, 14.086], [1.436, 3.488, 6.205], [2.62, 0.868, 11.147], [7.185, 3.897, 16.207], [7.749, 8.847, 8.765], [9.898, 0.672, 12.245], [5.035, 1.291, 10.233], [6.377, 8.304, 12.615], [9.06, 3.06, 6.551], [9.16, 4.525, 7.195], [2.323, 1.757, 8.422], [9.465, 3.505, 11.477], [3.622, 6.368, 13.335], [1.21, 7.752, 9.954], [2.502, 4.258, 5.192], [5.231, 5.897, 5.414], [8.962, 7.993, 9.386], [9.13, 5.076, 11.543], [0.892, 1.212, 8.943], [1.892, 6.64, 8.984], [5.107, 8.179, 11.532], [0.072, 1.6, 13.406], [6.396, 6.218, 6.558], [2.624, 9.791, 11.435], [6.425, 4.864, 7.495], [9.197, 1.808, 7.584], [3.354, 7.684, 14.25], [5.918, 7.503, 7.414], [6.14, 3.351, 6.918], [2.119, 2.193, 6.869], [5.834, 2.175, 7.988], [2.966, 2.797, 9.52], [3.899, 4.96, 5.841], [2.362, 5.411, 13.186], [10.445, 3.09, 5.61], [4.702, 3.563, 6.169], [0.059, 9.077, 15.147], [9.742, 1.13, 14.75], [2.386, 8.819, 10.164], [10.414, 3.129, 12.777], [4.456, 6.75, 11.954], [3.694, 2.056, 10.819], [1.604, 1.51, 13.847], [8.86, 0.728, 9.883], [7.493, 2.953, 6.036], [9.38, 6.76, 13.432], [8.654, 7.492, 10.92], [10.45, 8.647, 9.411], [8.815, 10.152, 16.794], [9.209, 6.753, 8.402], [0.376, 6.528, 6.584], [5.028, 0.92, 8.652], [7.315, 0.053, 11.936], [9.854, 1.72, 9.067], [5.696, 10.062, 8.152], [9.309, 6.097, 6.954], [1.32, 4.409, 7.565], [9.359, 10.121, 15.25], [7.135, 9.614, 22.475], [8.852, 8.307, 20.597], [1.881, 1.878, 24.241], [5.385, 3.25, 22.766], [1.998, 8.124, 16.724], [0.002, 8.202, 18.491], [3.637, 5.833, 23.868], [1.786, 8.173, 20.489], [1.884, 3.248, 22.768], [5.045, 9.75, 19.166], [8.884, 8.5, 22.768], [8.83, 0.594, 20.32], [5.387, 4.688, 24.292], [7.095, 1.679, 20.17], [0.103, 6.874, 20.057], [7.133, 7.088, 22.284], [0.137, 5.835, 23.868], [0.132, 7.087, 22.284], [8.884, 7.13, 24.242], [3.692, 8.2, 18.704], [1.844, 9.242, 18.471], [5.386, 9.938, 24.291], [1.881, 4.407, 18.189], [5.38, 0.596, 20.588], [0.086, 5.617, 18.34], [8.974, 3.054, 20.617], [1.882, 7.128, 24.244], [2.522, 2.736, 16.881], [1.884, 8.499, 22.77], [7.136, 5.835, 23.868], [3.629, 7.087, 22.285], [7.86, 7.992, 18.331], [0.135, 0.586, 23.866], [0.134, 9.613, 22.478], [0.072, 1.774, 20.171], [5.406, 5.765, 20.376], [3.118, -0.008, 19.604], [8.711, 5.756, 20.088], [0.131, 1.836, 22.282], [4.72, 5.553, 14.272], [0.196, 3.069, 18.601], [9.031, 4.231, 18.772], [7.103, 6.978, 20.188], [8.884, 9.938, 24.292], [3.628, 1.836, 22.282], [5.312, 4.334, 18.858], [0.136, 4.364, 22.479], [1.885, 9.937, 24.292], [1.848, 2.576, 20.713], [5.382, 1.88, 24.237], [1.809, 5.626, 20.138], [3.5, 6.769, 20.142], [1.887, 4.687, 24.293], [3.635, 0.586, 23.866], [8.882, 1.88, 24.238], [3.635, 4.363, 22.478], [5.382, 7.129, 24.24], [8.885, 3.25, 22.766], [5.679, 4.206, 16.832], [7.135, 0.586, 23.865], [3.634, 9.612, 22.478], [0.383, 0.151, 18.996], [4.509, 1.225, 17.867], [5.384, 8.5, 22.767], [3.693, 1.818, 20.242], [7.13, 1.839, 22.281], [5.405, 3.048, 20.642], [9.001, 9.722, 18.841], [8.886, 4.688, 24.292], [3.633, 5.634, 18.413], [7.136, 4.365, 22.476], [4.175, 9.432, 11.861], [2.394, 9.767, 14.623], [7.27, 4.282, 14.647], [6.403, 0.554, 16.153], [0.074, 6.854, 16.092], [3.97, 1.326, 15.473], [8.042, 9.665, 14.355], [7.375, 7.177, 15.915], [7.048, 5.958, 13.428], [3.901, 6.723, 16.399], [6.189, 6.432, 18.123], [1.622, 9.415, 12.596], [3.318, 1.44, 16.852], [8.372, 4.763, 16.978], [7.148, 3.292, 18.896], [6.829, 7.554, 17.254], [3.012, 3.417, 14.043], [3.553, 3.374, 19.014], [1.897, 5.298, 16.387], [5.757, 8.68, 17.138], [5.556, 8.37, 20.554], [2.377, 0.228, 17.028], [6.955, 0.091, 18.718]]}, "run_times": ["melt and quench of 2 cells with the learned potential PET-MAD, 64 runs (166 atoms): 2,518 to 6,995 s each on 4 vCPUs (AMD EPYC, Intel Xeon).", "r²SCAN relaxation, 128 runs (166 atoms): 120 to 967 s each on 16 vCPUs (AMD EPYC, Intel Xeon).", "HSE06 single point, 4 runs (166 atoms): 465 to 1,938 s each on 16 vCPUs (AMD EPYC, Intel Xeon)."]}